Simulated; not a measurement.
{"formula": "AgGaCr4Se8", "space_group": "F-43m", "property": "shifts of the vibrations at Γ with pressure", "method": {"name": "harmonic modes at Γ, from force constants by displacements in r²SCAN, in cells with 1% less and more volume, with the shape and atoms relaxed, in the same magnetic order", "program": "The DFT code, with our own scripts for the modes and their slopes", "known_error": "We haven't tested a magnet's slopes against measurement, but in 14 insulators without moments, half of 62 measured slopes, all under 10 cm⁻¹ per GPa, were met within 0.4."}, "notes": ["A Grüneisen parameter is −d ln ν/d ln V, and a slope is that times the frequency over the bulk modulus, both at zero pressure and 0 K.", "In our tests, two codes' Grüneisen parameters differed by up to 0.15 for lines above 170 cm⁻¹, and mostly by up to 0.4 for those from 90 to 150, and none under 90 was compared. For a line near 90 cm⁻¹ that pressure softens fast, they were −5.9 and −4.4.", "Polar modes are taken at their transverse frequencies.", "The remaining notes are on the crystal's structure and ground state.", "r²SCAN can choose the wrong magnetic order, or give one to a crystal that really has none."], "caution": "The crystal's structure or ground state is in some doubt; see the notes after the results.", "values": {"highest_mode_slope_cm-1_per_GPa": 5.5, "highest_mode_gruneisen_parameter": 1.39, "least_gruneisen_parameter_of_modes_from_50_cm-1": -0.1, "modes": [{"frequency_cm-1": 79, "symmetry": "T2", "allowed_in": "Raman and infrared", "gruneisen_parameter": 0.9, "slope_cm-1_per_GPa": 0.9, "kinetic_energy_and_motion": "Ag 65%, Se 29%"}, {"frequency_cm-1": 92, "symmetry": "T1", "allowed_in": "neither Raman nor infrared", "gruneisen_parameter": -0.1, "slope_cm-1_per_GPa": -0.1, "kinetic_energy_and_motion": "Se 70%, Cr 30%"}, {"frequency_cm-1": 104, "symmetry": "T2", "allowed_in": "Raman and infrared", "gruneisen_parameter": 0.5, "slope_cm-1_per_GPa": 0.7, "kinetic_energy_and_motion": "Se 52%, Ga 38%"}, {"frequency_cm-1": 137, "symmetry": "T1", "allowed_in": "neither Raman nor infrared", "gruneisen_parameter": 1.4, "slope_cm-1_per_GPa": 2.5, "kinetic_energy_and_motion": "Se 99%"}, {"frequency_cm-1": 144, "symmetry": "E", "allowed_in": "Raman", "gruneisen_parameter": 0.8, "slope_cm-1_per_GPa": 1.6, "kinetic_energy_and_motion": "Se 80%, Cr 20%"}, {"frequency_cm-1": 147, "symmetry": "E", "allowed_in": "Raman", "gruneisen_parameter": 0.7, "slope_cm-1_per_GPa": 1.3, "kinetic_energy_and_motion": "Se 91%"}, {"frequency_cm-1": 164, "symmetry": "T2", "allowed_in": "Raman and infrared", "gruneisen_parameter": 1.5, "slope_cm-1_per_GPa": 3.3, "kinetic_energy_and_motion": "Se 85%"}, {"frequency_cm-1": 196, "symmetry": "T2", "allowed_in": "Raman and infrared", "gruneisen_parameter": 1.65, "slope_cm-1_per_GPa": 4.4, "kinetic_energy_and_motion": "Se 66%"}, {"frequency_cm-1": 200, "symmetry": "A1", "allowed_in": "Raman", "gruneisen_parameter": 1.56, "slope_cm-1_per_GPa": 4.2, "kinetic_energy_and_motion": "Se 96%"}, {"frequency_cm-1": 213, "symmetry": "T2", "allowed_in": "Raman and infrared", "gruneisen_parameter": 2.28, "slope_cm-1_per_GPa": 6.5, "kinetic_energy_and_motion": "Se 55%, Ga 42%; stretches Ga–Se"}, {"frequency_cm-1": 228, "symmetry": "A1", "allowed_in": "Raman", "gruneisen_parameter": 1.39, "slope_cm-1_per_GPa": 4.3, "kinetic_energy_and_motion": "Se 91%"}, {"frequency_cm-1": 235, "symmetry": "E", "allowed_in": "Raman", "gruneisen_parameter": 1.7, "slope_cm-1_per_GPa": 5.4, "kinetic_energy_and_motion": "Cr 71%, Se 29%; stretches Cr–Se"}, {"frequency_cm-1": 241, "symmetry": "T1", "allowed_in": "neither Raman nor infrared", "gruneisen_parameter": 1.4, "slope_cm-1_per_GPa": 4.5, "kinetic_energy_and_motion": "Cr 69%, Se 31%; stretches Cr–Se"}, {"frequency_cm-1": 265, "symmetry": "T2", "allowed_in": "Raman and infrared", "gruneisen_parameter": 1.34, "slope_cm-1_per_GPa": 4.8, "kinetic_energy_and_motion": "Cr 72%, Se 27%; stretches Cr–Se"}, {"frequency_cm-1": 287, "symmetry": "T2", "allowed_in": "Raman and infrared", "gruneisen_parameter": 1.15, "slope_cm-1_per_GPa": 4.4, "kinetic_energy_and_motion": "Cr 74%, Se 25%; stretches Cr–Se"}, {"frequency_cm-1": 298, "symmetry": "A1", "allowed_in": "Raman", "gruneisen_parameter": 1.39, "slope_cm-1_per_GPa": 5.5, "kinetic_energy_and_motion": "Cr 87%; stretches Cr–Se"}], "bulk_modulus_GPa": 74}, "structure": {"cell": {"a": 10.648}, "sites": [["Ag", "4a", 0, 0, 0], ["Ga", "4c", 0.25, 0.25, 0.25], ["Cr", "16e", 0.6287, 0.6287, 0.6287], ["Se", "16e", 0.3838, 0.3838, 0.3838], ["Se", "16e", 0.8616, 0.8616, 0.8616]], "relaxed_in": "r²SCAN", "starting_structure": "a guess, made by putting other elements into another crystal's structure, and relaxing or resizing it with learned potentials"}, "ground_state": {"method": "r²SCAN", "program": "dft", "energy_above_hull_meV_per_atom": 0, "magnetic_order": "ferromagnetic"}, "notes_on_the_results": {"notes": ["A separate calculation of its harmonic spectrum, by frozen waves, found no imaginary mode at its own wavevectors.", "The remaining notes are on the crystal's structure and ground state.", "The gap depends on the magnetic order: on the k-points of the final runs in r²SCAN, an order with opposed spins at +1.1 meV per Cr has a gap about 0.6 eV wider than the given order's.", "Calculated moments can open a gap as narrow as this crystal's in one that is really a metal, as r²SCAN's do in TaSe₂, though a real gap may also be wider."]}, "run_times": {"this_property": ["r²SCAN relaxation in a fixed cell, 3 runs (14 atoms, 5×5×5 k-mesh, spin-polarised, 3 steps): 22 to 25 s each on 16 vCPUs (AMD EPYC), summing to 71 s.", "r²SCAN finite-difference Γ-point phonons with their ground state, 3 runs (14 atoms, 5×5×5 k-mesh, spin-polarised): 2.8 to 5.1 min each on 16 vCPUs (Intel Xeon), summing to 12 min.", "Together these used 3.6 vCPU-hours."]}}